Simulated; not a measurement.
{"formula": "Bi4(BO3)4(O2)", "space_group": "P-1", "property": "band gap", "method": {"name": "HSE06, without phonons or spin–orbit coupling, but for the values that name the coupling", "program": "dft", "known_error": "We have no test on such magnets, and in our tests on 44 magnetic insulators of 3d metals HSE06 missed the measured gap by 0.7 eV on average."}, "notes": ["The least direct gap is taken within one spin.", "HSE06's band edges were sought on its k-mesh, at points where the ground state's bands lie at or near their edges, and where its own levels pointed to a narrower gap. So a place that symmetry doesn't fix is usually taken from those bands, and is only rough.", "That is with the moments along c, and is only an estimate, since a magnet's band edges may be other states in the two methods.", "Coordinates of k are in the reciprocal axes of the conventional cell.", "The remaining notes are on the crystal's structure and ground state.", "r²SCAN can choose the wrong magnetic order, or give one to a crystal that really has none."], "caution": "The crystal's structure or ground state is in some doubt; see the notes after the results.", "values": {"band_gap_eV": 1.6, "gap_type": "indirect", "valence_top_at": "near k = (0.15, 0.44, −0.1)", "conduction_bottom_at": "zone-boundary point k = (0.5, 0, −0.5)", "least_direct_gap_eV": 1.86, "least_direct_gap_at": "near k = (0.21, 0.42, −0.08)", "band_gap_with_spin_orbit_eV": 1.64, "sizes_of_the_largest_moments_within_atomic_spheres_μB": {"O": 0.55}}, "structure": {"cell": {"a": 6.425, "b": 6.504, "c": 7.984, "alpha": 109.87, "beta": 110.45, "gamma": 91.13}, "sites": [["Bi", "2i", 0.2025, 0.3381, 0.2056], ["Bi", "2i", 0.2669, 0.2101, 0.6365], ["B", "2i", 0.1717, 0.6605, 0.6276], ["B", "2i", 0.1889, 0.8373, 0.2364], ["O", "2i", 0.0307, 0.2046, 0.8837], ["O", "2i", 0.0999, 0.8158, 0.5477], ["O", "2i", 0.1173, 0.6303, 0.7713], ["O", "2i", 0.2936, 0.0523, 0.3616], ["O", "2i", 0.3022, 0.5113, 0.5599], ["O", "2i", 0.3231, 0.6743, 0.2351], ["O", "2i", 0.4827, 0.0103, 0.0721]], "relaxed_in": "r²SCAN", "starting_structure": "a calculated one from the Alexandria database"}, "ground_state": {"method": "r²SCAN", "program": "dft", "energy_above_hull_meV_per_atom": 68, "band_gap_eV": 0.6, "band_gap_with_spin_orbit_eV": 0.64, "magnetic_order": "ferromagnetic", "kind_of_order_is_decided_in_this_method": false}, "notes_on_the_results": {"notes": ["Both edges belong to the minority spin.", "The gap with spin–orbit coupling is HSE06's, plus the 0.04 eV that the coupling adds to the gap in r²SCAN on this structure.", "The coupling changes the ground state's gap by at most a third, and on average narrows its direct gaps by under a third of the least one, so the bands are taken not to be inverted by it.", "The remaining notes are on the crystal's structure and ground state.", "The magnetic order is undecided, since the lowest states are too close to rank with confidence.", "The gap depends on the order: in r²SCAN and on the same k-points, another state, with opposed spins and no net moment, has a gap that is 0.14 eV wider."]}, "run_times": {"this_property": ["HSE06 single point with band energies (22 atoms, 36 k-points, bands at 9 k-points, spin-polarised): 59 s on 16 vCPUs (AMD EPYC)."]}}